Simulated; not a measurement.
{"formula": "Li2TaNbO4", "space_group": "P-6m2", "property": "relaxed structure and formation energy", "method": {"name": "r²SCAN", "program": "dft", "known_error": "On oxides and halides in our tests, it missed measured formation enthalpies by 0.07 eV per atom and volumes by 1% on average. Its competing phases and elements may have used any of our builds. Put on one zero, their energies agreed within 0.13 meV per atom in nine of ten, but about one magnetic run in fifty ended in another state."}, "notes": ["A learned potential took the relaxation's first steps, and DFT finished it. No distortion of lower symmetry was looked for, except any that an order of spins or orbitals brings, so the crystal may be unstable against one.", "The values with spin–orbit coupling rest on a further run, with no atom moved. All the others leave it out.", "The hull is built from a list of measured and predicted phases of these elements, in the same method. Most of those were relaxed by a learned potential and then loosely by DFT, which in a few left the potential's cell as it was.", "In our tests the cohesive energies of 22 transition metals missed by 0.4 eV per atom on average, and a compound carries its elements' errors in proportion.", "A label such as O1 counts that element's sites, in the structure's order.", "The formation energy is relative to bcc Li, bcc Ta, bcc Nb and O₂ molecules.", "Our list of phases has no other structure of this formula, so none was compared.", "The gap in r²SCAN is typically 20 to 30% too narrow, by our tests."], "structure": {"cell": {"a": 2.897, "c": 10.46}, "sites": [["Li", "2g", 0, 0, 0.2504], ["Ta", "1c", "1/3", "2/3", 0], ["Nb", "1f", "2/3", "1/3", 0.5], ["O", "2h", "1/3", "2/3", 0.3733], ["O", "2i", "2/3", "1/3", 0.1274]], "relaxed_in": "r²SCAN", "before_relaxation": {"source": "a calculated one from the Open Quantum Materials Database", "space_group": "P-6m2", "cell": {"a": 2.906, "c": 10.472}, "sites": [["Li", "2g", 0, 0, 0.25], ["Ta", "1c", "1/3", "2/3", 0], ["Nb", "1f", "2/3", "1/3", 0.5], ["O", "2h", "1/3", "2/3", 0.3716], ["O", "2i", "2/3", "1/3", 0.1281]]}}, "values": {"formation_energy_eV_per_atom": -2.597, "energy_above_hull_meV_per_atom": 0, "cohesive_energy_eV_per_atom": 6.21, "band_gap_eV": 1.69, "gap_is_direct": true, "least_direct_gap_eV": 1.69, "density_g_per_cm3": 7.68, "volume_Å3_per_atom": 9.5, "magnetic_order": "none", "formation_energy_with_spin_orbit_eV_per_atom": -2.594, "band_gap_with_spin_orbit_eV": 1.64, "least_direct_gap_with_spin_orbit_eV": 1.64, "dimensions_of_bonding": 3, "is_polar": false, "nearest_neighbours_Å": {"Li–O": 2.11, "Nb–O": 2.13, "Ta–O": 2.14}, "neighbours": {"Li": "6 O at 2.11 Å [LiO₆ octahedron, angles 87 to 93°]", "Ta": "6 O at 2.14 Å and 6 Ta at 2.90 Å [TaO₆ trigonal prism]", "Nb": "6 O at 2.13 Å and 6 Nb at 2.90 Å [NbO₆ trigonal prism]", "O1": "3 Li at 2.11 Å and 3 Nb at 2.13 Å", "O2": "3 Li at 2.11 Å and 3 Ta at 2.14 Å"}, "shortest_distances_of_other_pairs_Å": {"Li–Li": 2.9, "Li–Nb": 3.1, "Li–Ta": 3.11}, "lowest_mixture_of_other_formulas": [{"formula": "LiNbO2", "space_group": "P6_3/mmc", "share_of_atoms": 0.5, "formation_energy_eV_per_atom": -2.607, "structure_is_from": "the Materials Project"}, {"formula": "LiTaO2", "space_group": "P6_3/mmc", "share_of_atoms": 0.5, "formation_energy_eV_per_atom": -2.586, "structure_is_by_analogy": true}], "energy_above_that_mixture_meV_per_atom": 0}, "notes_on_the_results": {"notes": ["Through its 6 O, Li shares edges with 6 Li, 3 Ta and 3 Nb, and corners with 3 Ta and 3 Nb. Through its 6 O, Ta shares edges with 6 Li and 6 Ta, and corners with 6 Li. Through its 6 O, Nb shares edges with 6 Li and 6 Nb, and corners with 6 Li.", "The relaxed crystal is itself among the listed phases, one from OQMD.", "No moments survive from a start with parallel spins.", "The band gap is direct, at Γ."]}, "run_times": {"relaxation_and_ground_state": ["The learned potential PET-MAD, first guess at the structure, which DFT may not use (8 atoms): 11 s on 4 vCPUs (AMD EPYC).", "r²SCAN single point, 3 runs (8 atoms): from 4 s (98 k-points) to 6 s (676 k-points) on 4 vCPUs (AMD EPYC), summing to 16 s.", "r²SCAN relaxation (8 atoms, 192 k-points, 6 steps): 7 s on 4 vCPUs (AMD EPYC).", "r²SCAN single point with band energies, 2 runs (8 atoms, 192 k-points): 4 s (bands at 3 k-points) and 8 s (bands at 78 k-points) on 4 vCPUs (AMD EPYC).", "r²SCAN+SOC single point with band energies (8 atoms, 98 k-points, bands at 7 k-points): 6 s on 4 vCPUs (AMD EPYC).", "Together these used 3.5 vCPU-minutes."]}}